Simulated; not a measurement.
{"fragment": "CCHCHC", "formula": "C4H2", "covered_by": "O*, 6 in the cell, or 6.0 a nm²", "face": "Rh(111)", "about": "Part of a network of reactions for the thermal atomic layer deposition of Rh on itself. The slab was cut from the crystal at rev-vdW-DF2's lattice (a = 3.811 Å), and is 6.6 Å thick, with its lowest 50% of atoms held. In rev-vdW-DF2's tests of this slab with Cl, CO and an adatom, a finer k-mesh than the energies' moved an energy of adsorption by up to 0.01 eV (0.6%), a wider cell (where the site was the same) by 0.04 eV (2.1%), and more held layers by 0.06 eV (3.0%), where the percentages are of those energies' mean size. The clean slab has no moment in rev-vdW-DF2, but r²SCAN+rVV10 has a magnetic state that is 3 meV an atom lower, which isn't used.", "method": "Plane-wave PAW DFT in our DFT code. rev-vdW-DF2 made the structures and vibrations, from starts that learned potentials proposed, and r²SCAN+rVV10, optB88-vdW and RPBE are single points on those structures. optB88-vdW is close kin to rev-vdW-DF2, so their agreement shows little. RPBE has no dispersion, so it binds large fragments too weakly, to the slab and to each other. A star marks what is adsorbed. Energies are electronic, with no zero-point energy unless they say so. PET-MAD ran with D3 dispersion. The slab is Rh64, with its lowest 32 atoms held, in a cell of 1.01 nm² by 22.5 Å, with a dipole correction. Its k-mesh is 2×2 shifted for structures and 3×3 shifted for energies, which are extrapolated from a Gaussian smearing of 0.2 eV. Each energy had a search for lower electronic states. rev-vdW-DF2's also tested for a magnet, and the other methods have spin only where it found one. In a bond or a structure the slab's atoms are marked (s) and the layer's (l), and z is from the slab's highest atom under the layer alone. Atoms count as bonded within 1.22 times the sum of their covalent radii plus 0.1 Å, and hollows of different stacking aren't told apart. Wavenumbers are with the slab held still, so by the reduced mass the stretch of a bond to one of its atoms is too low, by up to about half where that atom is much the lighter. The layer is held still too, so the stretch of a heavy atom's bond to one of its light atoms can be several times too low. The layer's copies are spectators, and whatever the equation names is added to them. Every structure has that same count, which stay whole on the slab but are arranged anew, and its energy is taken against the layer alone, as its own search arranged it, which needn't be the lowest way. What is added can squeeze the spectators into the rest of a small cell, which can cost more than on a wide face at this coverage. Only a metal atom that is added, bare or in a complex, may bond to spectators, and not if one of its ligands is their like. Any other bond to one counts as another species, and so as another step. Whether such a layer would form, or last at a process's temperature, isn't tested here.", "the_layer_alone_in_rev-vdW-DF2": {"copies_by_their_bonds": {"O to 3 Rh": 6}}, "known_errors": ["Against 9 binding energies of H, O and small molecules on Ru, Rh and Ir, derived from measurements, the mean absolute error was 0.33 eV (29% of the mean size) in rev-vdW-DF2, 0.49 (43%) in r²SCAN+rVV10, 0.33 (29%) in optB88-vdW and 0.29 (25%) in RPBE. In rev-vdW-DF2, all of them were too strong. RPBE's error is mostly that of NH₃ and two alkanes, which it binds too weakly or not at all. In rev-vdW-DF2, 7 differences between them of over 0.2 eV (0.61 on average) were 25% off, and 100% had the right sign. So rev-vdW-DF2 missed our pass mark (0.2 eV and 25%, with differences under 50% off and 85% right in sign). Trends between faces are barely tested. No measured case had a halogen, a precursor or a large ligand, or was on Mo or a compound.", "That check is of clean faces. Among spectators only two values were checked, water's binding among O on Ru and CO's barrier to burning among O on Rh (with 0.44 of a layer, against the measured 0.5), and the mean absolute error was 0.18 eV (20% of the mean size) in rev-vdW-DF2, 0.33 (37%) in r²SCAN+rVV10, 0.18 (21%) in optB88-vdW and 0.27 (30%) in RPBE. These are too few for a pass.", "A lower arrangement may exist. A fragment that is no step's reactant has seldom had such a start.", "Of 161 random states and tops on covered faces, a search twice as long from another seed found one lower by over 0.1 eV for 29 (18%), by 1.12 eV at most, and only a higher one for 25. It found one for 1 of the 2 that had none.", "In 14 random cases with no spin in the narrower cells, VASP's r²SCAN+rVV10 gave the saddles' heights over their two ends within 0.008 eV of this program's on average (1.0% of their mean size), and 0.04 eV at worst."], "search": "The learned potential PET-MAD relaxed 72 starts, and then 32 changes to the lowest. Some were set aside, as it bonded to a spectator (8 starts); it broke up (5 starts); a spectator rose out of contact with the slab (3 starts). Another learned potential relaxed the lowest again. DFT relaxed 5 of the proposed structures.", "reaction": "4 CH4(g) → CCHCHC* + 7 H2(g)", "its_energy_eV": {"covered": {"rev-vdW-DF2": 4.85, "r²SCAN+rVV10": 5.16, "optB88-vdW": 5.04, "RPBE": 6.41, "range": "1.56 eV, 29% of their mean size (0.31 eV without RPBE)", "signs": "agree"}, "clean": {"rev-vdW-DF2": 3.97, "r²SCAN+rVV10": 4.33, "optB88-vdW": 4.14, "RPBE": 5.41}}, "rise_from_the_clean_face_eV": {"rev-vdW-DF2": 0.88, "r²SCAN+rVV10": 0.83, "optB88-vdW": 0.9, "RPBE": 1.0, "range": "0.17 eV, 19% of their mean size (0.07 eV without RPBE)", "signs": "agree"}, "in_rev-vdW-DF2": {"bonded": "C to 3 Rh (×2); C to 1 Rh (×2)", "bonded_on_the_clean_face": "C to 3 Rh (×2); C to 1 Rh (×2)", "bonds_to_the_slab_Å": {"C1–Rh(s)": [1.95, 1.99, 2.02], "C2–Rh(s)": [2.36], "C4–Rh(s)": [2.31], "C6–Rh(s)": [1.96, 2.0, 2.03]}, "own_bonds_Å": {"C1–C2": 1.42, "C2–H3": 1.09, "C2–C4": 1.46, "C4–H5": 1.09, "C4–C6": 1.43}, "bader_charge_e": -0.5, "bader_charges_e": {"C1": -0.31, "C2": -0.03, "H3": 0.1, "C4": -0.04, "H5": 0.1, "C6": -0.32}, "work_function_eV": {"the_layer_alone": 6.18, "with_it": 5.58}, "wavenumbers_cm-1": "184 257 350 381 439 510 521 563 747 750 832 985 1112 1160 1250 1339 3068 3081", "to_the_nearest_spectators_Å": ["C1–O(l) 3.22", "C4–O(l) 3.88", "C1–O(l) 4.03"], "structure_Å": "C1 0.00 0.00 1.12; C2 1.08 0.04 2.03; H3 1.26 -0.71 2.81; C4 1.81 1.31 2.01; H5 2.58 1.55 2.75; C6 1.25 2.26 1.11; Rh(s) -1.41 -0.79 0.02; Rh(s) 1.33 -0.89 -0.12; Rh(s) -0.11 1.53 -0.16; Rh(s) 2.62 1.45 -0.14; Rh(s) 1.26 3.82 -0.07; O(l) -2.81 -1.57 1.17; O(l) 5.23 2.92 1.17; O(l) -2.77 2.93 1.17"}, "run_times": ["a search for a fragment's layers with the learned potential PET-MAD (84 atoms): 712 s on 16 vCPUs (AMD EPYC).", "anneals by molecular dynamics, and relaxations with a learned potential, and not DFT (70 atoms): 103 s on one shared H100.", "relaxations with a learned potential, and not DFT, 2 runs (70 to 76 atoms): 1 s each on one shared H100.", "rev-vdW-DF2 relaxation of a slab in our DFT code, 9 runs (70 to 76 atoms): 34 to 222 s each on 16 vCPUs (AMD EPYC, Intel Xeon).", "rev-vdW-DF2 single point on a slab in our DFT code, with a search for lower electronic states, 3 runs (70 to 76 atoms): 15 to 1,197 s each on 16 vCPUs (AMD EPYC, Intel Xeon).", "a search for a fragment's poses with the learned potential PET-MAD (70 atoms): 242 s on 16 vCPUs (AMD EPYC).", "a search for a fragment's poses among spectators with the learned potential PET-MAD (76 atoms): 371 s on 16 vCPUs (Intel Xeon).", "r²SCAN+rVV10 single point on a slab in our DFT code, with a search for lower electronic states, 2 runs (70 to 76 atoms): 144 to 150 s each on 16 vCPUs (AMD EPYC).", "optB88-vdW single point on a slab in our DFT code, with a search for lower electronic states, 2 runs (70 to 76 atoms): 65 to 125 s each on 16 vCPUs (Intel Xeon).", "RPBE single point on a slab in our DFT code, with a search for lower electronic states, 2 runs (70 to 76 atoms): 28 to 38 s each on 16 vCPUs (AMD EPYC).", "rev-vdW-DF2 force constants of an adsorbate by finite differences in our DFT code (76 atoms): 1,496 s on 16 vCPUs (Intel Xeon)."]}